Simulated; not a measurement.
{"formula": "Li2WO4", "space_group": "R-3", "property": "relaxed structure and ground state", "method": {"name": "vdW-DF-cx", "program": "VASP 6.6.1", "in_general": "The crystal is relaxed with density functional theory in VASP, a plane-wave PAW code, using vdW-DF-cx, a nonlocal van der Waals functional, with spin. DFT starts from a learned potential's guess (PET-MAD or PET-OMat) where that lies near the starting structure, and from the starting structure too where the guess goes far. A few collinear magnetic orders are tried wherever a moment survives, and the relaxation keeps the starting symmetry unless such an order lowers it. All this is at 0 K, for perfectly ordered crystals, without zero-point energy, spin–orbit coupling or a Hubbard U. VASP gives the energies, forces and stresses, and our own optimiser moves the atoms and the cell, with the stress corrected for the finite cutoff."}, "values": {"volume_Å3_per_atom": 13.86, "density_g_per_cm3": 4.48, "formation_energy_eV_per_atom": -2.302, "band_gap_eV": 5.12, "least_direct_gap_eV": 5.17, "magnetic_order": "none"}, "structure": {"cell": {"a": 14.454, "c": 9.656}, "sites": [["Li", "18f", 0.0199, 0.2118, 0.4141], ["Li", "18f", 0.0243, 0.2144, 0.0848], ["W", "18f", 0.0206, 0.2159, 0.7495], ["O", "18f", 0.0015, 0.3287, 0.7488], ["O", "18f", 0.0908, 0.2157, 0.9029], ["O", "18f", 0.0887, 0.2146, 0.5953], ["O", "18f", 0.0991, 0.208, 0.25]], "relaxed_in": "vdW-DF-cx", "starting_structure": "a measured one from the Crystallography Open Database", "before_relaxation": {"space_group": "R-3", "cell": {"a": 14.361, "c": 9.602}, "sites": [["Li", "18f", 0.014, 0.205, 0.409], ["Li", "18f", 0.027, 0.214, 0.089], ["W", "18f", 0.0204, 0.2157, 0.7493], ["O", "18f", 0.001, 0.3285, 0.7498], ["O", "18f", 0.0909, 0.2147, 0.9007], ["O", "18f", 0.097, 0.2205, 0.5972], ["O", "18f", 0.0995, 0.2112, 0.25]]}}, "measured": ["Measured at an unlisted temperature: a = 14.361 Å and c = 9.602 Å (Zachariasen and Plettinger, Acta Crystallographica 14, 229, 1961; COD 2310515). The relaxed volume is 1.9% larger. In the measured cell, the relaxed fractional coordinates put every atom within 0.11 Å of its measured place."], "notes_on_the_results": {"notes": ["Relaxed Li₂WO₄: space group R-3, 42 atoms in the primitive cell, 13.86 Å³ per atom, 4.48 g/cm³", "Neighbours: Li1 and Li2 have 4 O at 1.95 to 2.00 Å [LiO₄ tetrahedron, angles 100 to 116°]. W has 4 O (1 at 1.78, 2 at 1.79 and 1 at 1.80 Å) [WO₄ tetrahedron]. O1, O2, O3 and O4 have 1 W at 1.78 to 1.80 Å and 2 Li at 1.95 to 2.00 Å. The shortest Li–Li distance is 3.18 Å and Li–W 3.24 Å.", "Formation energy: −2.302 eV per atom, from bcc Li (space group Im-3m), bcc W (space group Im-3m) and O₂ molecules.", "Magnetism: no moments survive from a start with parallel spins.", "Band gap (vdW-DF-cx): 5.12 eV, indirect, from Γ to a point near k = (0.04, 0.96, 0.01). The least direct gap is 5.17 eV, at a point near k = (0.02, 0.87, 0.01). Here k is in the reciprocal axes of the conventional cell."]}, "run_times": {"this_calculation": ["The learned potential PET-MAD, first guess at the structure, which DFT may not use (42 atoms): 15 s on 4 vCPUs (AMD EPYC).", "VASP, vdW-DF-cx single point, 2 runs (42 atoms): 3.1 min (2×2×2 k-mesh, spin-polarised, light settings) and 3.1 min (32 k-points) on 32 vCPUs (AMD EPYC).", "The learned potential PET-OMat, finite-difference Hessian to precondition DFT's relaxation (42 atoms): 14 s on 4 vCPUs (Intel Xeon).", "VASP, vdW-DF-cx relaxation (42 atoms, 2×2×2 k-mesh, 4 steps): 4.7 min on 32 vCPUs (AMD EPYC).", "VASP, vdW-DF-cx single point with band energies (42 atoms, 3×3×3 k-mesh, bands at 90 k-points): 15 min on 32 vCPUs (AMD EPYC).", "Together these used 14 vCPU-hours."]}}